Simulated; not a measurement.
{"formula": "MgMoPt2", "space_group": "P4/mmm", "property": "orbital make-up of the electronic states", "method": {"name": "r²SCAN, with Löwdin's projections of the states", "program": "our DFT code", "known_error": "In our tests on 61 crystals, our DFT code and VASP agreed within 0.05 eV on a centre and 1 point on a share nine times in ten, but another choice of orbitals often changes a share by 10 to 60% of itself, and typically moves a centre by 0.1 eV, or by 0.3 for an early metal's d and 0.7 for a metal's p."}, "notes": ["Our DFT code projects the states on free atoms' orbitals, made orthogonal by Löwdin's method, and our own script averages over energy, so counts and shares are approximate.", "A shell's centre is the mean energy of the middle 80% of its filled states, over all its element's atoms, and its marks are the means around their 10% and 90% points. Its count includes its share of the bonds, so a formally empty shell has one too.", "Energies are from the Fermi level, and states are counted down to −12 eV, or −17 for Mo 4d. A shell may have gaps between its marks, so its centre is a mean and needn't be a level. Weight in a distant band can pull a mark far out, and the centre too.", "Densities of states are of both spins, and are converged to about 5%, except beside narrow peaks and in dips. Those at the Fermi level are averaged over about 0.1 eV, so beside a steep edge they take in its tail.", "The rest of the states lies in shells that aren't named, such as most elements' outer s, or in no orbital, as between the atoms. Most metals' empty p shells aren't projected on, so their neighbours' counts and shares take in part of that weight.", "These states are calculated without spin–orbit coupling, which would split Pt 5d."], "values": {"filled_shells": {"Mo 4d": {"electrons_per_atom": 5.2, "centre_eV": -3.0, "lower_mark_eV": -6.1, "upper_mark_eV": -0.6}, "Pt 5d": {"electrons_per_atom": 9.0, "centre_eV": -4.07, "lower_mark_eV": -6.0, "upper_mark_eV": -1.9}}, "states_at_the_fermi_level_per_eV_per_atom": 0.51, "mean_states_per_eV_per_atom_in_ranges_from_the_fermi_level": {"−1.5 to 0 eV": 0.52, "−0.3 to 0 eV": 0.44, "0 to 0.3 eV": 0.61, "0 to 1.5 eV": 0.61}, "shares_at_the_fermi_level_percent": {"Mo 4d": 52, "Pt 5d": 29, "the rest": 18}, "states_at_the_fermi_level_per_eV_per_atom_of_its_element": {"Mo 4d": 1.07, "Pt 5d": 0.3}}, "structure": {"cell": {"a": 2.796, "c": 7.843}, "sites": [["Mg", "1a", 0, 0, 0], ["Mo", "1b", 0, 0, 0.5], ["Pt", "2h", 0.5, 0.5, 0.2542]], "relaxed_in": "r²SCAN", "starting_structure": "a calculated one from the Alexandria database"}, "ground_state": {"method": "r²SCAN", "program": "our DFT code", "energy_above_hull_meV_per_atom": 65, "magnetic_order": "none"}, "notes_on_the_results": {"notes": ["Within 1.5 eV of the Fermi level the density of states, per eV and atom and averaged over about 0.1 eV, is highest (0.84) at the lower end of that range. Within 1.5 eV of the Fermi level it is lowest (0.41) at +0.95 eV."]}, "run_times": {"this_property": ["Our DFT code, r²SCAN single point with density of states (4 atoms, 845 k-points, 4,761-point k-mesh for the density of states): 23 s on 4 vCPUs (AMD EPYC)."]}}